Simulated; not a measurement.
{"formula": "Na5MoO5", "space_group": "C2/m", "property": "relaxed structure and formation energy", "method": {"name": "r²SCAN+U (U = 2.7 eV on Mo)", "program": "dft", "known_error": "On oxides and halides with a U in our tests, it missed measured formation enthalpies by 0.03 eV per atom and volumes by 1% on average. Its competing phases and elements may have used any of our builds. Put on one zero, their energies agreed within 0.13 meV per atom in nine of ten, but about one magnetic run in fifty ended in another state."}, "notes": ["A learned potential took the relaxation's first steps, and DFT finished it. No distortion of lower symmetry was looked for, except any that an order of spins or orbitals brings, so the crystal may be unstable against one.", "The hull is built from a list of measured and predicted phases of these elements, in the same method. Most of those were relaxed by a learned potential and then loosely by DFT, which in a few left the potential's cell as it was.", "The energies of the metals with a U, and of O₂, F₂ and Cl₂, each have a shift that is fitted to measured formation enthalpies.", "A label such as Na1 counts that element's sites, in the structure's order.", "The formation energy is relative to bcc Na, Mo's fitted energy and O₂'s fitted energy.", "Our list of phases has no other structure of this formula, so none was compared.", "Its gap is called direct or indirect in the zone of the magnetic cell, which is twice as large as the crystal's primitive cell and folds its bands.", "The gap in r²SCAN+U may be too narrow, but a U on Mo or W can also open a gap in a crystal that is really a metal.", "r²SCAN+U can choose the wrong magnetic order, or give one to a crystal that really has none.", "A U can give moments to a compound with one d electron that really has none, as it does the metal SrVO₃, and VO₂, whose ions really pair."], "caution": "Some of these results are doubtful; see the notes after them.", "values": {"formation_energy_eV_per_atom": -1.811, "energy_above_hull_meV_per_atom": 40, "band_gap_eV": 1.43, "gap_is_direct": true, "least_direct_gap_eV": 1.43, "density_g_per_cm3": 3.47, "volume_Å3_per_atom": 12.67, "magnetic_order": "antiferromagnetic", "kind_of_order_is_decided_in_this_method": true, "net_moment_μB_per_formula_unit": 0.0, "dimensions_of_bonding": 3, "is_polar": false, "nearest_neighbours_Å": {"Mo–O": 1.9, "Na–O": 2.23}, "neighbours": {"Na1": "4 O (2 at 2.23 and 2 at 2.27 Å) [NaO₄ square, angles 76 to 104°]", "Na2": "5 O at 2.24 to 2.47 Å [distorted NaO₅ square pyramid]", "Na3": "5 O (2 at 2.24, 1 at 2.29 and 2 at 2.35 Å)", "Mo": "6 O (2 at 1.90, 2 at 2.04 and 2 at 2.18 Å) [MoO₆ octahedron, uneven bonds]", "O1": "2 Mo at 2.18 Å and 4 Na (2 at 2.35 and 2 at 2.43 Å)", "O2 and O3": "1 Mo at 1.90 to 2.04 Å and 5 Na at 2.23 to 2.47 Å"}, "shortest_distances_of_other_pairs_Å": {"Na–Na": 2.95, "Na–Mo": 3.17}, "lowest_mixture_of_other_formulas": [{"formula": "Na4MoO5", "space_group": "P-1", "share_of_atoms": 0.758, "formation_energy_eV_per_atom": -2.021}, {"formula": "Na2O", "space_group": "Fm-3m", "share_of_atoms": 0.227, "formation_energy_eV_per_atom": -1.406, "structure_is_from": "the Materials Project"}, {"formula": "Mo", "share_of_atoms": 0.015}], "energy_above_that_mixture_meV_per_atom": 40}, "structure": {"cell": {"a": 10.572, "b": 4.36, "c": 6.35, "beta": 107.78}, "sites": [["Na", "2a", 0, 0, 0], ["Na", "4i", 0.3055, 0, 0.1737], ["Na", "4i", 0.3207, 0, 0.6456], ["Mo", "2c", 0, 0, 0.5], ["O", "2d", 0, 0.5, 0.5], ["O", "4i", 0.1304, 0, 0.3503], ["O", "4i", 0.1446, 0, 0.7982]], "relaxed_in": "r²SCAN+U (U = 2.7 eV on Mo)", "before_relaxation": {"source": "a calculated one from the Alexandria database", "space_group": "C2/m", "cell": {"a": 10.778, "b": 4.421, "c": 6.454, "beta": 107.69}, "sites": [["Na", "2a", 0, 0, 0], ["Na", "4i", 0.3058, 0, 0.1731], ["Na", "4i", 0.3201, 0, 0.6443], ["Mo", "2c", 0, 0, 0.5], ["O", "2d", 0, 0.5, 0.5], ["O", "4i", 0.1303, 0, 0.3489], ["O", "4i", 0.1441, 0, 0.7971]]}}, "notes_on_the_results": {"notes": ["Through its 4 O, Na1 shares edges with 2 Na and 2 Mo, and corners with 12 Na (Na–O–Na 95 to 171°). Through its 5 O, Na2 shares edges with 6 Na and 2 Mo, and corners with 7 Na (Na–O–Na 90 to 180°) and 2 Mo. Through its 5 O, Na3 shares edges with 5 Na and 3 Mo, and corners with 9 Na (Na–O–Na 90 to 180°). Through its 6 O, Mo shares edges with 12 Na, and corners with 4 Na and 2 Mo (Mo–O–Mo 180°).", "The relaxed crystal is itself among the listed phases, one from Alexandria.", "The lowest calculated mixture of competing phases rests on the fitted energy of Mo, with which that metal's compounds are usually off by 0.1 eV for each of its atoms, and seldom by over 0.3. Alloys and other metal-rich compounds of Mo are left out in r²SCAN+U, and one of them might lower the mixture.", "Occupations of the d shells' natural orbitals, out of 1 for each spin, with U = 2.7 eV on Mo: Mo, majority 0.98, 0.42, 0.36, 0.35, 0.34 and minority 0.39, 0.35, 0.30, 0.29, 0.24.", "The electrons with a U may settle in several states, and this is the lowest that a search found in this cell."]}, "run_times": {"relaxation_and_ground_state": ["The learned potential PET-MAD, first guess at the structure, which DFT may not use (11 atoms): 13 s on 4 vCPUs (Intel Xeon).", "r²SCAN+U single point, 12 runs: from 5 s (11 atoms, 36 k-points, light settings) to 38 s (11 atoms, 72 k-points, spin-polarised) on 4 vCPUs (Intel Xeon), summing to 4.0 min.", "r²SCAN+U single point, 3 runs (spin-polarised): from 10 s (22 atoms, 24 k-points, light settings) to 30 s (22 atoms, 144 k-points) on 16 vCPUs (Intel Xeon), summing to 55 s.", "r²SCAN+U search for the lowest filling of the orbitals, 2 runs (spin-polarised, light settings): 41 s (22 atoms, 12 k-points) and 6.7 min (11 atoms, 30 k-points) on 4 vCPUs (Intel Xeon).", "r²SCAN+U relaxation, 2 runs (spin-polarised): 31 s (11 atoms, 135 k-points, 8 steps) and 77 s (22 atoms, 144 k-points, 6 steps) on 16 vCPUs (Intel Xeon).", "r²SCAN+U single point with band energies, 2 runs (22 atoms, 144 k-points, spin-polarised): 37 s (bands at 22 k-points) and 50 s (bands at 155 k-points) on 16 vCPUs (Intel Xeon).", "Together these used 1.9 vCPU-hours."]}}